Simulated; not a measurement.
{"formula": "PbAl(OH)2F3", "space_group": "P-1", "property": "lattice thermal conductivity", "of": {"temperature_K": 600}, "method": {"name": "the phonons' Boltzmann equation with three-phonon, four-phonon and isotope scattering, and wave-like tunnelling between branches, on forces from r²SCAN+rVV10", "program": "The DFT code, phono3py 4.13 and FourPhonon 1.3, with our own scripts for the force constants", "known_error": "In our tests near 300 K, some in PBEsol, crystals that were too anharmonic for this method or had imaginary modes came out at 0.3 to 4 times the measured value."}, "notes": ["Wavevectors q are in the reciprocal axes of the conventional cell.", "The vibrations are calculated without spin–orbit coupling, which can shift them with such heavy atoms.", "The remaining notes are on the crystal's structure and ground state.", "The gap in r²SCAN+rVV10 is typically 20 to 30% too narrow, by our tests.", "With spin–orbit coupling a gap in r²SCAN+rVV10 is usually too narrow, so it needn't be nearer the real one than the gap without."], "caution": "Some of these results are doubtful; see the notes after them.", "structure": {"cell": {"a": 5.047, "b": 6.154, "c": 6.784, "alpha": 104.53, "beta": 90.45, "gamma": 107.56}, "sites": [["Pb", "2i", 0.2034, 0.3164, 0.1913], ["Al", "2i", 0.1622, 0.1884, 0.6726], ["O", "2i", 0.0975, 0.8573, 0.5501], ["O", "2i", 0.0996, 0.8962, 0.1417], ["H", "2i", 0.2668, 0.8116, 0.5286], ["H", "2i", 0.2735, 0.8576, 0.1434], ["F", "2i", 0.2016, 0.4966, 0.773], ["F", "2i", 0.4233, 0.2002, 0.8625], ["F", "2i", 0.4388, 0.259, 0.5071]], "relaxed_in": "r²SCAN+rVV10", "starting_structure": "a measured one from the Crystallography Open Database"}, "values": {"conductivity_W_per_m_K": null}, "ground_state": {"method": "r²SCAN+rVV10", "program": "dft", "energy_above_hull_meV_per_atom": 0, "magnetic_order": "none"}, "notes_on_the_results": {"notes": ["The conductivity isn't settled, since the calculation gives its phonons a mean width of 11.6% of their frequencies, which is too wide for the method, whose limit is 8%. That width may be the method's error, since the crystal has stiff bonds, with phonons up to 3562 cm⁻¹, and where such bonds swing, as in a molecular ion, this method can overstate four-phonon scattering. Without four-phonon scattering, whose calculated rates are unsure once they are so high, the mean width would be 5.1%. The fitted force constants give no imaginary phonon.", "Much of the heat would pass by tunnelling between modes, which this method overestimates in a crystal of weakly bound layers, chains or molecules. The solution itself came to 1.67 W/(m K), as a mean over directions. That and the figures below may be far off, and count as no values. In our tests, crystals that were too anharmonic mostly came out at 0.4 to 0.9 times their measured conductivities, but CuI at 4 times. The force constants were fitted to the forces in 142 randomly displaced supercells, with Born charges found by perturbation theory with r²SCAN.", "By direction, the solution came to 2.11 W/(m K) along a, 1.39 along b and 1.57 along c, and its principal values are 1.24, 1.65 and 2.13. The lowest lies 25° from b. The lowest isn't settled, since much of it is tunnelling between modes, which this method overestimates across weakly bound layers or chains.", "The heat capacity is 3.21 MJ/(m³ K). In displacements as large as classical thermal motion's, the cubic forces are 24% of the harmonic ones. The strongest bonds set that figure, which says little of a loosely held atom. Over all the modes, most of which carry little heat, the phonons' widths are on average 11.6% of their frequencies, and would be 5.1% without four-phonon scattering. Four-phonon collisions make 18% of the scattering of those that carry the heat.", "Half of the heat is carried by phonons below 35 cm⁻¹, and nine tenths below 235, in a spectrum that reaches 3562 and whose widest gap runs from 1062 to 3453. Half is carried by free paths of over 13 nm, in modes that hold 0.51% of the heat capacity. Half is carried by phonons that are faster than 2.1 km/s, and half by those that live longer than 5.4 ps. These medians follow whichever modes still carry the heat, so more scattering can raise them.", "By frequency, in steps of 50 cm⁻¹ from zero, the shares of the heat are 72, 9, 4, 3, 3, 1, 1, 2 and 2%, with 4% above 450. By branch, counted from the lowest at each wavevector, the first 6 carry 35, 27, 14, 2, 2 and 1%, and the other 48 together 19%.", "These are the 8 modes with the largest shares of the heat on this mesh of 441 wavevectors, each with its number of equivalent wavevectors, its frequency, speed and lifetime, and their joint share: branch 1 at q = (0, 0, 1/7), ×2, 11 cm⁻¹, 2.1 km/s, 52 ps, 3.6%; branch 2 at q = (1/9, −1/7, 0), ×2, 15 cm⁻¹, 2.4 km/s, 36 ps, 3.5%; branch 1 at q = (0, 1/7, 0), ×2, 14 cm⁻¹, 3.4 km/s, 15 ps, 3.0%; branch 3 at q = (0, 1/7, 0), ×2, 30 cm⁻¹, 3.5 km/s, 11 ps, 2.3%; branch 1 at q = (0, 1/7, −1/7), ×2, 14 cm⁻¹, 2.8 km/s, 18 ps, 2.3%; branch 3 at q = (0, 1/7, −1/7), ×2, 36 cm⁻¹, 3.5 km/s, 11 ps, 2.2%; branch 3 at q = (0, 0, 1/7), ×2, 34 cm⁻¹, 4.3 km/s, 7.6 ps, 2.2%; branch 2 at q = (1/9, 0, 0), ×2, 19 cm⁻¹, 2.9 km/s, 13 ps, 1.8%. The modes nearest Γ also stand for the longer waves that the mesh misses, so their shares, and those of the lowest frequencies, depend on the mesh. The four-phonon rates are sampled at random, so the lifetime and share of a mode that is scattered mostly that way can be far off.", "It would be 15% higher without four-phonon scattering, the same with one isotope of each element, and the same by relaxation times, which treat every collision as resisting the flow. Tunnelling between modes gives 36% of it, or 0.60 W/(m K), which is left out of the shares of the heat above. Our own correction for the longest sound waves, which phono3py's mesh samples poorly, gives 11% of the conductivity. In grains of 100 nm, whose walls scatter every phonon, it is 1.48 W/(m K), or 89% as much. That includes 0.60 W/(m K) of tunnelling, which was calculated again with the walls' scattering added to the modes' widths. Of the heat in those grains, tunnelling aside, half is carried below 39 cm⁻¹ and nine tenths below 338, and the lowest three branches carry 71%. Tunnelling isn't calculated again for the mean values without four-phonon scattering and with one isotope of each element, but is held at 0.60 W/(m K).", "By the fitted force constants, the lowest optical mode at Γ is 56 cm⁻¹, moving the atoms mostly along a, with 97% of its kinetic energy on Pb; and the lowest mode of the waves that double the cell, at q = (1/2, 1/2, 0), is 35 cm⁻¹, moving the atoms mostly along c, with 70% of its kinetic energy on Pb and 14% on F. Under 40 cm⁻¹ the fit can be off by tens of cm⁻¹, and can hide a weak instability. A mode can be low because its atoms are heavy, so these shares needn't show which atom is held most loosely.", "At 600 K its phonons are strongly damped. Heat then also shifts their frequencies, which is left out, and can change the value by a third or more. The widths and the four-phonon share may be too high, and the conductivity too low, since the crystal has stiff bonds, with phonons up to 3562 cm⁻¹, and where such bonds swing, as in a molecular ion, this method can overstate four-phonon scattering. Hydrogen's zero-point motion is large, and its effect on the force constants is left out. In our test, r²SCAN gave LiH 1.5 times its measured conductivity, and NaH 3 times a pressed pellet's.", "A separate calculation of its harmonic spectrum, by frozen waves, found no imaginary mode at its own wavevectors."]}, "run_times": {"this_property": ["Drawing of randomly displaced supercells: 4 s on 4 vCPUs (AMD EPYC).", "r²SCAN+rVV10 single point, 142 runs: from 5 s (72 atoms, 4 k-points) to 17 s (90 atoms, 9 k-points) on 16 vCPUs (AMD EPYC), summing to 21 min.", "r²SCAN+rVV10 single point, 4 runs (54 atoms, 4 k-points): 12 to 14 s each on 4 vCPUs (AMD EPYC), summing to 52 s.", "r²SCAN DFPT permittivity and Born charges with their ground state (18 atoms, 60 k-points, further k-points of its own for the field's response): 13 s on 16 vCPUs (AMD EPYC).", "phono3py and FourPhonon, phonon Boltzmann transport with three-phonon scattering and randomly sampled four-phonon processes, after a fit of force constants to given forces (18 atoms, 441 three-phonon q-points): 14 min on 16 vCPUs (AMD EPYC).", "Together these used 9.6 vCPU-hours."]}}